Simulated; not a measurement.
{"material": "amorphous Zr₁O₁.₄₅N₀.₃₆ on monolayer MoTe₂", "family": "amorphous insulators on monolayer channels", "design": {"channel": "MoTe2", "host": "Zr", "guest": null, "share": 0.5, "nitrogen": 0.2}, "what": "one periodic stack of amorphous Zr₁O₁.₄₅N₀.₃₆ and monolayer MoTe₂, with two interfaces", "formula": "Mo12Zr49H8N18O75Te24", "method": "A stack is periodic, with one perfect trigonal prismatic sheet of 12 formula units between the two faces of a film of the insulator. The film was melted and quenched alone by the learned potential PET-MAD, with every mass set to 25 u, and four hydrogens on each face, which extra anions balance (two H₂O in an oxide). Restraints kept it within 21 Å, the anions apart, and each hydrogen on an anion near its face. That potential, with D3's dispersion, laid the sheet on the film and set the stack's height. Then r²SCAN+rVV10 relaxed its atoms for up to about eight steps at Γ, and r²SCAN at one other k-point lined up the sheet and the film's middle by the potentials at their atoms. The insulator's edges are medians over 6 cells of the glass alone, which PET-MAD quenched and r²SCAN relaxed. They are from PBE0 with 1/ε∞ of exact exchange, in one snapshot of PET-MAD's zero-point and 300 K vibrations. The sheet is cut from the 2H crystal, as r²SCAN+rVV10 relaxes that. Its edges are the free sheet's in HSE06, each moved as spin–orbit coupling moves r²SCAN's. The code is our DFT code, but for the crystal, the spin–orbit shifts and the glass's ε∞, which are VASP's.", "check_against_measurements": {"summary": "This method failed its check, against 20 barriers for holes by photoemission on MoS₂ and WS₂ of one or more layers. A change of insulator was 1.31 eV off (root mean square), where 0.5 was allowed and predicting no change gives 1.28. The values were 1.0 eV off, and the worst, one each of TiO₂ and ZnO, 2.5 eV. Three changes of channel on silica were 0.95 eV off, against 0.57. Six conduction edges by internal photoemission were from 0.4 eV too low to 1.4 eV too high. These figures are from before hydrogen was tethered to the anions in the melt. The channel's gap, which the barrier for electrons subtracts, is unchecked, as are the density, the permittivity and the bonds.", "properties": {}}, "caveats": ["The barriers rest on the dipoles of the film's faces, which the potential and the assumed amount of hydrogen set, and the standard errors leave that out. The potential feels no long-range field, and nothing keeps a film unpolarised. So a stack's barriers are for the film's middle, between faces whose own can differ by 2 eV. An insulator that is grown on a sheet may meet it quite differently, and its screening of the sheet's gap isn't included.", "A stack has a gap if r²SCAN gives it over 0.3 eV at its one k-point. The others are averaged in, and the mean is unsound if they are the majority.", "By our own rule, a cell is partly crystallised if its cations' strongest Bragg peak is over half a perfect crystal's. Glassy ones have 0.15 to 0.4 of it, and some lie between.", "The hybrid's gaps of these glasses can miss those of real films by about 2 eV either way. Silica's is 9.9 eV against a measured 8.9 (Afanas'ev and Stesmans, 2000).", "The quick quench leaves defects in some films, such as molecules of water, or silicon with under four anions."], "this_stack": {"electron_barrier_ev": 1.37, "hole_barrier_ev": 1.396, "r2scan_gap_at_one_k_point_ev": 1.235}, "mean_of_all_stacks": {"electron_barrier_ev": 1.17, "hole_barrier_ev": 1.595, "percent_with_a_gap": 100.0}, "partly_crystallised": false, "strongest_bragg_peak_of_the_cations": 0.249, "closest_pair_across_without_hydrogen": {"atoms": "Te–O", "angstrom": 2.94}, "hydrogens_on_no_anion": 0, "oxygens_with_two_or_more_hydrogens": 1, "quench_ps": 13.8, "structure_from_learned_potential": {"lattice_angstrom": [[12.271, 0.0, 0.0], [-6.135, 10.627, 0.0], [0.0, 0.0, 24.8]], "sites_fractional": [["Mo", 0.174, 0.6774, 0.0827], ["Te", 0.8397, 0.3435, 0.0121], ["Te", 0.8409, 0.3466, 0.1567], ["Mo", 0.345, 0.0115, 0.0821], ["Te", 0.007, 0.6766, 0.0102], ["Te", 0.009, 0.6787, 0.1558], ["Mo", 0.1742, 0.1776, 0.0835], ["Te", 0.8399, 0.8428, 0.0113], ["Te", 0.8408, 0.8418, 0.1542], ["Mo", 0.3408, 0.5111, 0.0838], ["Te", 0.0064, 0.1761, 0.0115], ["Te", 0.0058, 0.1751, 0.1566], ["Mo", 0.5049, 0.8415, 0.0841], ["Te", 0.1727, 0.5083, 0.0113], ["Te", 0.1717, 0.5098, 0.1553], ["Mo", 0.5071, 0.3438, 0.0841], ["Te", 0.1758, 0.0113, 0.0109], ["Te", 0.1793, 0.0111, 0.1535], ["Mo", 0.6717, 0.6764, 0.0836], ["Te", 0.3407, 0.3438, 0.0116], ["Te", 0.3395, 0.344, 0.1564], ["Mo", 0.8405, 0.0099, 0.084], ["Te", 0.5062, 0.6765, 0.0107], ["Te", 0.5064, 0.6772, 0.1572], ["Mo", 0.674, 0.1787, 0.0851], ["Te", 0.3411, 0.8428, 0.0102], ["Te", 0.3392, 0.8437, 0.1561], ["Mo", 0.8412, 0.5123, 0.0837], ["Te", 0.5103, 0.1794, 0.0111], ["Te", 0.5067, 0.1771, 0.1569], ["Mo", 0.0088, 0.8436, 0.0828], ["Te", 0.6729, 0.5101, 0.0117], ["Te", 0.6743, 0.5113, 0.1562], ["Mo", 0.0055, 0.3422, 0.084], ["Te", 0.6726, 0.0099, 0.0141], ["Te", 0.672, 0.0086, 0.1566], ["Zr", 0.0574, 0.3895, 0.7694], ["N", 0.4995, 0.5153, 0.3044], ["N", 0.0513, 0.3685, 0.5567], ["O", 0.3771, 0.1052, 0.4231], ["O", 0.086, 0.3122, 0.2876], ["Zr", 0.9255, 0.021, 0.7506], ["O", 0.9375, 0.3022, 0.8305], ["N", 0.5061, 0.1638, 0.2998], ["Zr", 0.0835, 0.8805, 0.6742], ["O", 0.059, 0.4879, 0.6409], ["Zr", 0.7221, 0.8149, 0.5063], ["Zr", 0.6231, 0.3418, 0.4244], ["O", 0.5952, 0.8252, 0.8504], ["O", 0.9818, 0.7314, 0.7297], ["Zr", 0.2909, 0.7008, 0.3691], ["O", 0.3061, 0.6574, 0.4532], ["N", 0.213, 0.6022, 0.5521], ["O", 0.6183, 0.6372, 0.5636], ["O", 0.1752, 0.2494, 0.5009], ["O", 0.0476, 0.0429, 0.5575], ["O", 0.8156, 0.6564, 0.8126], ["O", 0.7115, 0.6594, 0.3786], ["N", 0.9401, 0.8217, 0.6184], ["O", 0.6747, 0.0673, 0.8845], ["Zr", 0.7042, 0.6059, 0.3011], ["O", 0.8125, 0.4637, 0.4182], ["Zr", 0.9193, 0.9965, 0.6194], ["Zr", 0.4096, 0.0085, 0.3526], ["O", 0.3458, 0.6541, 0.6474], ["O", 0.4255, 0.8155, 0.7632], ["O", 0.1032, 0.7326, 0.563], ["O", 0.5099, 0.9835, 0.4444], ["O", 0.6745, 0.9524, 0.4914], ["O", 0.8704, 0.0817, 0.6781], ["Zr", 0.0007, 0.5694, 0.697], ["O", 0.0893, 0.3738, 0.4469], ["N", 0.4989, 0.8021, 0.5689], ["O", 0.7787, 0.1768, 0.263], ["Zr", 0.9909, 0.5174, 0.5661], ["O", 0.8482, 0.7509, 0.5232], ["N", 0.0372, 0.7802, 0.4645], ["Zr", 0.8608, 0.617, 0.4673], ["Zr", 0.9118, 0.2537, 0.63], ["N", 0.9017, 0.3708, 0.7208], ["O", 0.1658, 0.8077, 0.8138], ["Zr", 0.6955, 0.2608, 0.3078], ["Zr", 0.4195, 0.058, 0.4941], ["O", 0.2013, 0.9707, 0.6091], ["Zr", 0.6344, 0.2526, 0.577], ["O", 0.6594, 0.4371, 0.7213], ["O", 0.2478, 0.4677, 0.8098], ["O", 0.9984, 0.9495, 0.8056], ["Zr", 0.7656, 0.1626, 0.82], ["N", 0.2395, 0.9817, 0.3311], ["O", 0.4292, 0.5067, 0.6615], ["O", 0.7573, 0.018, 0.7808], ["Zr", 0.5133, 0.5531, 0.3955], ["Zr", 0.0512, 0.8663, 0.5422], ["Zr", 0.8391, 0.8952, 0.3644], ["Zr", 0.1754, 0.7235, 0.4801], ["O", 0.104, 0.2612, 0.6331], ["O", 0.4156, 0.1318, 0.5698], ["Zr", 0.9885, 0.2167, 0.5113], ["O", 0.5621, 0.7085, 0.4674], ["N", 0.301, 0.5991, 0.2884], ["O", 0.8772, 0.3073, 0.3526], ["Zr", 0.5999, 0.8334, 0.7554], ["O", 0.2005, 0.4232, 0.7071], ["O", 0.5981, 0.8512, 0.6746], ["Zr", 0.2717, 0.413, 0.3007], ["Zr", 0.5159, 0.3968, 0.6658], ["Zr", 0.3738, 0.4999, 0.7447], ["O", 0.1034, 0.5698, 0.3753], ["O", 0.783, 0.8318, 0.7379], ["Zr", 0.911, 0.1864, 0.3096], ["Zr", 0.4776, 0.3193, 0.3085], ["Zr", 0.2997, 0.7662, 0.6004], ["O", 0.8335, 0.5425, 0.5397], ["O", 0.7819, 0.0427, 0.373], ["O", 0.0402, 0.9397, 0.2479], ["O", 0.0052, 0.5463, 0.4816], ["Zr", 0.5035, 0.4691, 0.5251], ["Zr", 0.5355, 0.6965, 0.6253], ["O", 0.5922, 0.0797, 0.5524], ["O", 0.3177, 0.2288, 0.6378], ["N", 0.679, 0.4198, 0.3091], ["O", 0.5428, 0.234, 0.6611], ["Zr", 0.2485, 0.1615, 0.5573], ["O", 0.3688, 0.3382, 0.7352], ["O", 0.1609, 0.1175, 0.3947], ["Zr", 0.2958, 0.2691, 0.4302], ["O", 0.6394, 0.5091, 0.4679], ["N", 0.259, 0.8342, 0.4112], ["Zr", 0.7136, 0.6441, 0.7461], ["Zr", 0.1577, 0.9366, 0.4104], ["O", 0.391, 0.4713, 0.4628], ["O", 0.7071, 0.1653, 0.6504], ["O", 0.8878, 0.5664, 0.6378], ["Zr", 0.9947, 0.7902, 0.807], ["Zr", 0.2347, 0.4814, 0.4967], ["O", 0.5976, 0.2499, 0.4946], ["N", 0.433, 0.8565, 0.3216], ["Zr", 0.2172, 0.4709, 0.6196], ["N", 0.8571, 0.1142, 0.5744], ["O", 0.2832, 0.2444, 0.2875], ["Zr", 0.7928, 0.6446, 0.5985], ["O", 0.1724, 0.7403, 0.6715], ["O", 0.9541, 0.0466, 0.3138], ["Zr", 0.1392, 0.0617, 0.31], ["Zr", 0.4782, 0.8191, 0.4879], ["O", 0.6525, 0.2009, 0.7783], ["O", 0.7376, 0.8704, 0.5924], ["O", 0.055, 0.2146, 0.7573], ["Zr", 0.2561, 0.7917, 0.7505], ["O", 0.4353, 0.9435, 0.6359], ["O", 0.4574, 0.6781, 0.3719], ["N", 0.4748, 0.352, 0.3905], ["Zr", 0.7074, 0.0899, 0.4322], ["O", 0.9967, 0.8852, 0.3645], ["Zr", 0.649, 0.9892, 0.6028], ["O", 0.8547, 0.2335, 0.4661], ["O", 0.6711, 0.617, 0.6627], ["N", 0.5507, 0.644, 0.7647], ["Zr", 0.183, 0.2276, 0.6956], ["O", 0.8383, 0.8977, 0.4451], ["O", 0.6442, 0.1971, 0.389], ["O", 0.5816, 0.4053, 0.5887], ["O", 0.1255, 0.5883, 0.7588], ["O", 0.2165, 0.0137, 0.5016], ["O", 0.3396, 0.4651, 0.5627], ["O", 0.8655, 0.6903, 0.2606], ["O", 0.2696, 0.9616, 0.7156], ["N", 0.0579, 0.031, 0.691], ["O", 0.3384, 0.8656, 0.5221], ["O", 0.2831, 0.3992, 0.3773], ["N", 0.701, 0.8004, 0.2974], ["Zr", 0.7086, 0.2939, 0.7116], ["O", 0.8256, 0.3442, 0.586], ["O", 0.3906, 0.2776, 0.5052], ["Zr", 0.4995, 0.7447, 0.2966], ["Zr", 0.3757, 0.0604, 0.6495], ["Zr", 0.9709, 0.4246, 0.4132], ["H", 0.2427, 0.6098, 0.2624], ["H", 0.939, 0.7749, 0.2591], ["H", 0.9667, 0.9479, 0.2438], ["H", 0.747, 0.8582, 0.2653], ["H", 0.6745, 0.0744, 0.9234], ["H", 0.6213, 0.7758, 0.871], ["H", 0.6229, 0.9051, 0.8695], ["H", 0.2656, 0.5029, 0.8455]]}, "structure_after_r2scan": {"lattice_angstrom": [[12.271, 0.0, 0.0], [-6.135, 10.627, 0.0], [0.0, 0.0, 24.8]], "sites_fractional": [["Mo", 0.1784, 0.7422, 0.078], ["Te", 0.8428, 0.3909, 0.0047], ["Te", 0.8462, 0.3948, 0.1573], ["Mo", 0.3648, 0.0587, 0.0786], ["Te", 0.0097, 0.7238, 0.003], ["Te", 0.0142, 0.7272, 0.1548], ["Mo", 0.1769, 0.2426, 0.0783], ["Te", 0.8417, 0.89, 0.0038], ["Te", 0.844, 0.8908, 0.1545], ["Mo", 0.3605, 0.558, 0.08], ["Te", 0.0078, 0.2239, 0.0033], ["Te", 0.0089, 0.222, 0.1551], ["Mo", 0.491, 0.8721, 0.0806], ["Te", 0.1766, 0.5562, 0.0137], ["Te", 0.1763, 0.559, 0.1446], ["Mo", 0.492, 0.3738, 0.08], ["Te", 0.1792, 0.0584, 0.0133], ["Te", 0.1819, 0.0609, 0.1421], ["Mo", 0.6758, 0.7397, 0.0805], ["Te", 0.3444, 0.3924, 0.0034], ["Te", 0.3406, 0.3905, 0.1557], ["Mo", 0.859, 0.0573, 0.0796], ["Te", 0.5108, 0.7247, 0.0044], ["Te", 0.5096, 0.7242, 0.157], ["Mo", 0.6775, 0.2446, 0.082], ["Te", 0.3458, 0.8913, 0.0026], ["Te", 0.3413, 0.8909, 0.1558], ["Mo", 0.8611, 0.5586, 0.0801], ["Te", 0.5136, 0.2274, 0.0039], ["Te", 0.5084, 0.2246, 0.157], ["Mo", 0.9945, 0.8745, 0.0788], ["Te", 0.6768, 0.5575, 0.0149], ["Te", 0.6754, 0.5553, 0.1459], ["Mo", 0.9922, 0.3737, 0.0801], ["Te", 0.6747, 0.0594, 0.0189], ["Te", 0.6746, 0.0562, 0.147], ["Zr", 0.0552, 0.3724, 0.7709], ["N", 0.5058, 0.5168, 0.3051], ["N", 0.048, 0.3561, 0.5593], ["O", 0.4135, 0.1183, 0.4257], ["O", 0.0953, 0.3136, 0.2827], ["Zr", 0.924, 0.0055, 0.7512], ["O", 0.9386, 0.2865, 0.8328], ["N", 0.5168, 0.1647, 0.3064], ["Zr", 0.0761, 0.859, 0.674], ["O", 0.0525, 0.4707, 0.6434], ["Zr", 0.7268, 0.8086, 0.5059], ["Zr", 0.604, 0.3114, 0.4283], ["O", 0.6091, 0.8161, 0.8495], ["O", 0.9721, 0.714, 0.7316], ["Zr", 0.296, 0.694, 0.3717], ["O", 0.3116, 0.6489, 0.4555], ["N", 0.2069, 0.5876, 0.5524], ["O", 0.6146, 0.6239, 0.5655], ["O", 0.1751, 0.2406, 0.5006], ["O", 0.049, 0.0317, 0.5573], ["O", 0.8127, 0.6415, 0.8151], ["O", 0.7165, 0.6416, 0.3814], ["N", 0.9373, 0.8105, 0.6176], ["O", 0.6738, 0.0462, 0.8861], ["Zr", 0.7065, 0.6014, 0.3013], ["O", 0.7996, 0.4412, 0.4204], ["Zr", 0.9195, 0.9856, 0.6196], ["Zr", 0.4165, 0.002, 0.3559], ["O", 0.3392, 0.6392, 0.6477], ["O", 0.4223, 0.7952, 0.7633], ["O", 0.0994, 0.7194, 0.5619], ["O", 0.5144, 0.9716, 0.4453], ["O", 0.6751, 0.9434, 0.4966], ["O", 0.8665, 0.0652, 0.6788], ["Zr", 0.9929, 0.5501, 0.6994], ["O", 0.0872, 0.365, 0.4492], ["N", 0.494, 0.7867, 0.5703], ["O", 0.7888, 0.185, 0.2618], ["Zr", 0.9827, 0.5058, 0.5691], ["O", 0.8463, 0.7388, 0.5227], ["N", 0.0316, 0.7643, 0.4632], ["Zr", 0.85, 0.5969, 0.4674], ["Zr", 0.908, 0.2408, 0.6314], ["N", 0.8961, 0.3519, 0.7227], ["O", 0.1615, 0.7879, 0.8132], ["Zr", 0.7076, 0.2639, 0.3098], ["Zr", 0.4191, 0.0409, 0.4963], ["O", 0.1965, 0.9517, 0.6093], ["Zr", 0.6288, 0.2364, 0.5804], ["O", 0.6606, 0.4203, 0.7234], ["O", 0.2443, 0.45, 0.8108], ["O", 0.9969, 0.9338, 0.8056], ["Zr", 0.7661, 0.1472, 0.8228], ["N", 0.2479, 0.977, 0.3334], ["O", 0.4269, 0.493, 0.6624], ["O", 0.7573, 0.0046, 0.7818], ["Zr", 0.5243, 0.5485, 0.399], ["Zr", 0.0495, 0.8528, 0.541], ["Zr", 0.8502, 0.9037, 0.3636], ["Zr", 0.1666, 0.7025, 0.4773], ["O", 0.0976, 0.2461, 0.6354], ["O", 0.4106, 0.1169, 0.5708], ["Zr", 0.9889, 0.2076, 0.5128], ["O", 0.5681, 0.7018, 0.4671], ["N", 0.2985, 0.594, 0.2931], ["O", 0.8938, 0.3146, 0.3503], ["Zr", 0.5995, 0.8191, 0.7563], ["O", 0.1978, 0.4084, 0.7082], ["O", 0.5956, 0.8372, 0.6752], ["Zr", 0.2771, 0.4095, 0.3014], ["Zr", 0.5163, 0.3851, 0.6686], ["Zr", 0.3711, 0.486, 0.7454], ["O", 0.1064, 0.5774, 0.3935], ["O", 0.7805, 0.8168, 0.7379], ["Zr", 0.9225, 0.1908, 0.3069], ["Zr", 0.4842, 0.3152, 0.307], ["Zr", 0.2934, 0.7516, 0.5998], ["O", 0.8214, 0.5274, 0.5421], ["O", 0.7955, 0.0493, 0.372], ["O", 0.062, 0.9416, 0.2449], ["O", 0.989, 0.5292, 0.486], ["Zr", 0.5004, 0.4556, 0.5274], ["Zr", 0.5297, 0.6824, 0.6266], ["O", 0.5829, 0.0613, 0.5544], ["O", 0.3104, 0.2104, 0.6377], ["N", 0.685, 0.4186, 0.3014], ["O", 0.5364, 0.2173, 0.664], ["Zr", 0.2486, 0.1482, 0.5562], ["O", 0.3685, 0.3249, 0.7354], ["O", 0.1688, 0.1055, 0.3957], ["Zr", 0.2966, 0.2635, 0.4294], ["O", 0.6318, 0.4927, 0.4695], ["N", 0.265, 0.8329, 0.4135], ["Zr", 0.7156, 0.6312, 0.748], ["Zr", 0.1509, 0.9195, 0.4094], ["O", 0.3931, 0.4646, 0.464], ["O", 0.7017, 0.1481, 0.6513], ["O", 0.8925, 0.5606, 0.6379], ["Zr", 0.992, 0.7746, 0.8098], ["Zr", 0.235, 0.4692, 0.4973], ["O", 0.5989, 0.2378, 0.5002], ["N", 0.44, 0.8507, 0.3259], ["Zr", 0.2115, 0.4562, 0.6206], ["N", 0.8553, 0.1019, 0.5752], ["O", 0.2916, 0.2416, 0.2859], ["Zr", 0.7887, 0.6325, 0.599], ["O", 0.1636, 0.7227, 0.6725], ["O", 0.9691, 0.0518, 0.3132], ["Zr", 0.1497, 0.0571, 0.3084], ["Zr", 0.4782, 0.8074, 0.4892], ["O", 0.6488, 0.1801, 0.7811], ["O", 0.7374, 0.858, 0.5927], ["O", 0.0528, 0.1976, 0.7583], ["Zr", 0.2534, 0.7747, 0.7504], ["O", 0.4259, 0.9266, 0.6378], ["O", 0.4584, 0.6682, 0.3744], ["N", 0.4761, 0.3491, 0.3892], ["Zr", 0.7108, 0.0783, 0.4332], ["O", 0.9984, 0.877, 0.3606], ["Zr", 0.6482, 0.9749, 0.6028], ["O", 0.8546, 0.2248, 0.4676], ["O", 0.6687, 0.597, 0.6649], ["N", 0.549, 0.629, 0.7638], ["Zr", 0.1812, 0.2121, 0.6957], ["O", 0.8415, 0.8983, 0.4448], ["O", 0.6603, 0.1927, 0.3918], ["O", 0.576, 0.3892, 0.5912], ["O", 0.1206, 0.5702, 0.7592], ["O", 0.2184, 0.0016, 0.4998], ["O", 0.3352, 0.4513, 0.5643], ["O", 0.8455, 0.6922, 0.2469], ["O", 0.2631, 0.9437, 0.7167], ["N", 0.0554, 0.0146, 0.691], ["O", 0.3341, 0.8476, 0.5216], ["O", 0.2745, 0.3853, 0.378], ["N", 0.7061, 0.7994, 0.3034], ["Zr", 0.7011, 0.2722, 0.7144], ["O", 0.8206, 0.3316, 0.5891], ["O", 0.3902, 0.2669, 0.5048], ["Zr", 0.5041, 0.7363, 0.3], ["Zr", 0.3677, 0.0443, 0.6509], ["Zr", 0.9634, 0.4127, 0.4181], ["H", 0.2442, 0.6037, 0.2643], ["H", 0.9263, 0.7673, 0.2544], ["H", 0.991, 0.9516, 0.235], ["H", 0.7461, 0.8514, 0.269], ["H", 0.673, 0.0578, 0.925], ["H", 0.5619, 0.744, 0.8723], ["H", 0.6281, 0.893, 0.87], ["H", 0.2595, 0.4738, 0.8481]]}, "definitions": "The barrier for holes is the channel's valence edge less the insulator's, and that for electrons is the insulator's conduction edge less the channel's. By our own rule, the glass's valence edge passes over one filled level for every 20 anions, which in oxides usually puts it 0.2 to 0.7 eV under the highest, and with nitrogen can put it further. Its conduction edge passes over up to as many empty levels that are spread over fewer than ten atoms.", "run_times": ["r²SCAN and HSE06 on the channel in our DFT code, 2 runs (3 to 12 atoms): 17 to 235 s each on 16 vCPUs (AMD EPYC, Intel Xeon).", "melt, quench and vibrations of the glass with PET-MAD, 6 runs (101 atoms): 2,112 to 2,162 s each on 4 vCPUs (AMD EPYC).", "r²SCAN relaxation of the glass in our DFT code, 6 runs (101 atoms): 88 to 740 s each on 16 vCPUs (AMD EPYC).", "levels of the glass in our DFT code, once with HSE06 and twice with dielectric-dependent PBE0, 6 runs (101 atoms): 194 to 850 s each on 16 vCPUs (AMD EPYC, Intel Xeon).", "melt and quench of the film with PET-MAD, 16 runs (150 atoms): 984 to 2,582 s each on 4 vCPUs (AMD EPYC, Intel Xeon).", "relaxation of the sheet on the film with PET-MAD and D3, 16 runs (186 atoms): 273 to 672 s each on 4 vCPUs (AMD EPYC, Intel Xeon).", "r²SCAN+rVV10 relaxation of the stack in our DFT code, 16 runs (186 atoms): 106 to 257 s each on 16 vCPUs (AMD EPYC, Intel Xeon)."]}